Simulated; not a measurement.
{"formula": "Pr2Sm2O4Se3", "space_group": "Amm2", "property": "Bader charges", "method": {"name": "r²SCAN, with Bader's analysis of the density", "program": "our DFT code", "known_error": "In our tests on ten compounds of lanthanides with 4f in the core, our DFT code's charge on the lanthanide was 0.03 to 0.08 e higher than VASP's, and no other element's differed by more."}, "notes": ["Sites are numbered by element in the order of the structure's list, and are given only where an element's atoms differ by 0.05 e or more.", "A Bader charge is not an oxidation state: in a salt it's usually smaller, and in an alloy it also counts how the atoms share the space.", "Our own script averages the atoms' charges, and gives any maximum of the density on a bond between two like atoms of a non-metal or metalloid to those atoms.", "The remaining notes are on the crystal's structure and ground state.", "Pr and Sm are calculated as trivalent, with their 4f electrons held in the core, so those moments and levels are left out. Their PAW files are pslibrary's, regenerated with an added f projector that was set by agreement with VASP.", "Pr's filled 4f level can really lie above the anions' bands, and narrow the gap greatly. Sm's empty 4f level may really lie below the conduction band, and narrow the gap.", "The gap in r²SCAN is typically 20 to 30% too narrow, by our tests."], "values": {"mean_charges_e": {"Pr": 2.1, "Sm": 2.1, "O": -1.4, "Se": -0.94}, "charges_of_unlike_sites_e": {"Se1": -1.23, "Se2": -0.79}, "mean_basin_volumes_Å3": {"Pr": 18.2, "Sm": 16.9, "O": 14.3, "Se": 30.6}}, "structure": {"cell": {"a": 8.498, "b": 3.999, "c": 12.897}, "sites": [["Pr", "4c", 0.2371, 0, 0], ["Sm", "2a", 0, 0, 0.3183], ["Sm", "2b", 0.5, 0, 0.3342], ["O", "2a", 0, 0, 0.9019], ["O", "2b", 0.5, 0, 0.9288], ["O", "4c", 0.2444, 0, 0.4003], ["Se", "2a", 0, 0, 0.6305], ["Se", "4c", 0.355, 0, 0.6739]], "relaxed_in": "r²SCAN", "starting_structure": "a calculated one from the Open Quantum Materials Database"}, "ground_state": {"method": "r²SCAN", "program": "our DFT code", "energy_above_hull_meV_per_atom": 0, "magnetic_order_without_4f_moments": "none"}, "run_times": {"this_property": ["Our DFT code, r²SCAN single point with Bader charges (11 atoms, 240 k-points): 20 s on 4 vCPUs (AMD EPYC)."]}}